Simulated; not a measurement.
{"series": "Exchange of hydroxide, oxide or water for C₆H₈O₇, to give M(IV) with 1 × citrate, at a net charge of +2", "what_changes": "the element M", "about": "These values are gathered from the members' own records, and the series may have further members that aren't given here. A pair of members is compared in the methods that have both. The methods disagree on it if two put it in opposite orders, each by more than any stated margin, and it's otherwise too close to tell if one is within that margin. Signs are counted likewise. A percentage is null where the mean size is within the margin. Agreement between methods doesn't show that they're right.", "quantities": [{"quantity": "log₁₀ K of exchange, with 12 outer waters", "methods_and_checks": ["Single points in def2-TZVPD and SMD water, with any CCSD(T) in a local approximation (DLPNO) and near its basis limit, on B3LYP-D4's structures and vibrations of the lowest forms that a learned potential proposed, at 25 °C. Any CCSD(T) has ωB97M-V's outer waters. All methods share their arrangements, which scatter by about 6 kJ/mol a solute, so small differences between members may be chance. We found too few measured constants of this sort to check it. As a rough guide, this is the check of our binding constants. Against 553 binding constants that were measured, or follow from measured constants, ωB97M-V's values with 12 outer waters were 2.5 powers of ten off on average (50% of their mean size), with a mean error of +1.8."], "members": [{"member": "Ti", "note": "[TiO(H₂O)₅]²⁺ + C₆H₈O₇ ⇌ [Ti(C₆H₇O₇)(OH)(H₂O)₃]²⁺ + 2 H₂O.", "ωB97M-V": 1.2, "PBE0-D3(BJ)": 2.8, "r²SCAN-D4": 3.1}, {"member": "Zr", "note": "[Zr(OH)₂(H₂O)₆]²⁺ + C₆H₈O₇ ⇌ [Zr(C₆H₆O₇)(H₂O)₅]²⁺ + 3 H₂O.", "ωB97M-V": 6.0, "PBE0-D3(BJ)": 9.7, "r²SCAN-D4": 6.4}, {"member": "Hf", "note": "[Hf(OH)₂(H₂O)₆]²⁺ + C₆H₈O₇ ⇌ [Hf(C₆H₆O₇)(H₂O)₅]²⁺ + 3 H₂O.", "ωB97M-V": 11.5, "PBE0-D3(BJ)": 12.3, "r²SCAN-D4": 10.2}], "agreement": {"margin": 0.5, "all methods": {"on_each_member's_sign": {"agree": 3, "disagree": 0}, "on_each_pair's_order": {"agree": 3, "disagree": 0}}, "PBE0-D3(BJ) against ωB97M-V": {"on_each_member's_sign": {"agree": 3, "disagree": 0}, "on_each_pair's_order": {"agree": 3, "disagree": 0}, "mean_difference": 2.03, "mean_absolute_difference_as_percent_of_the_mean_size": 32.6, "mean_absolute_difference_in_changes_between_members_as_percent_of_their_mean_size": 28.2}, "r²SCAN-D4 against ωB97M-V": {"on_each_member's_sign": {"agree": 3, "disagree": 0}, "on_each_pair's_order": {"agree": 3, "disagree": 0}, "mean_difference": 0.333, "mean_absolute_difference_as_percent_of_the_mean_size": 19.3, "mean_absolute_difference_in_changes_between_members_as_percent_of_their_mean_size": 31.1}}}, {"quantity": "log₁₀ K of exchange, with no outer waters", "methods_and_checks": ["Single points in def2-TZVPD and SMD water, with any CCSD(T) in a local approximation (DLPNO) and near its basis limit, on B3LYP-D4's structures and vibrations of the lowest forms that a learned potential proposed, at 25 °C. Each species' form was chosen by ωB97M-V, allowing for outer waters, and so needn't be its lowest without them, or in another method. We found too few measured constants of this sort to check it. As a rough guide, this is the check of our binding constants. Against 553 binding constants that were measured, or follow from measured constants, ωB97M-V's values with no outer waters were 9.3 powers of ten off on average (185% of their mean size), with a mean error of +9.3."], "members": [{"member": "Ti", "note": "[TiO(H₂O)₅]²⁺ + C₆H₈O₇ ⇌ [Ti(C₆H₇O₇)(OH)(H₂O)₃]²⁺ + 2 H₂O.", "ωB97M-V": 0.0, "PBE0-D3(BJ)": 2.2, "r²SCAN-D4": 2.7, "LC-ωPBE-D3(BJ)": 0.3}, {"member": "Zr", "note": "[Zr(OH)₂(H₂O)₆]²⁺ + C₆H₈O₇ ⇌ [Zr(C₆H₆O₇)(H₂O)₅]²⁺ + 3 H₂O.", "ωB97M-V": 11.3, "PBE0-D3(BJ)": 12.3, "r²SCAN-D4": 10.6, "LC-ωPBE-D3(BJ)": 13.2}, {"member": "Hf", "note": "[Hf(OH)₂(H₂O)₆]²⁺ + C₆H₈O₇ ⇌ [Hf(C₆H₆O₇)(H₂O)₅]²⁺ + 3 H₂O.", "ωB97M-V": 11.1, "PBE0-D3(BJ)": 11.7, "r²SCAN-D4": 9.8, "LC-ωPBE-D3(BJ)": 13.3}], "agreement": {"margin": 0.5, "all methods": {"on_each_member's_sign": {"agree": 2, "disagree": 0, "too_close_to_tell": 1}, "on_each_pair's_order": {"agree": 2, "disagree": 0, "too_close_to_tell": 1}}, "PBE0-D3(BJ) against ωB97M-V": {"on_each_member's_sign": {"agree": 2, "disagree": 0, "too_close_to_tell": 1}, "on_each_pair's_order": {"agree": 2, "disagree": 0, "too_close_to_tell": 1}, "mean_difference": 1.27, "mean_absolute_difference_as_percent_of_the_mean_size": 17.0, "mean_absolute_difference_in_changes_between_members_as_percent_of_their_mean_size": 14.2}, "r²SCAN-D4 against ωB97M-V": {"on_each_member's_sign": {"agree": 2, "disagree": 0, "too_close_to_tell": 1}, "on_each_pair's_order": {"agree": 2, "disagree": 0, "too_close_to_tell": 1}, "mean_difference": 0.233, "mean_absolute_difference_as_percent_of_the_mean_size": 21.0, "mean_absolute_difference_in_changes_between_members_as_percent_of_their_mean_size": 35.4}, "LC-ωPBE-D3(BJ) against ωB97M-V": {"on_each_member's_sign": {"agree": 2, "disagree": 0, "too_close_to_tell": 1}, "on_each_pair's_order": {"agree": 2, "disagree": 0, "too_close_to_tell": 1}, "mean_difference": 1.47, "mean_absolute_difference_as_percent_of_the_mean_size": 19.6, "mean_absolute_difference_in_changes_between_members_as_percent_of_their_mean_size": 16.8}}}, {"quantity": "the product's shortest bond from the centre to that ligand, in Å", "methods_and_checks": ["B3LYP-D4 in C-PCM water, with no outer waters. Each species' form was chosen by ωB97M-V, allowing for outer waters, and so needn't be its lowest without them, or in another method."], "members": [{"member": "Ti", "note": "In [Ti(C₆H₇O₇)(OH)(H₂O)₃]²⁺.", "B3LYP-D4": 1.789}, {"member": "Zr", "note": "In [Zr(C₆H₆O₇)(H₂O)₅]²⁺.", "B3LYP-D4": 2.01}, {"member": "Hf", "note": "In [Hf(C₆H₆O₇)(H₂O)₅]²⁺.", "B3LYP-D4": 2.099}]}]}